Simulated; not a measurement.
{"formula": "La4Te3", "space_group": "I-43d", "property": "optical response and colour of a metal", "method": {"name": "r²SCAN+rVV10", "program": "dft", "known_error": "In our tests on 21 metals, its reflectance near 633 nm missed the measured one by 4 percentage points in the median, but by 19 to 28 in copper, TiN and AuAl₂, and in an earlier test by 38 in VN."}, "notes": ["The spectrum is that of independent particles, without local fields or spin–orbit coupling. The free electrons' damping isn't calculated, but taken as 0.1 eV. The transitions between bands are smeared by 0.1 eV, and their lifetimes, which would smooth peaks and dips, are left out.", "A reflectance is a flat surface's at normal incidence, and the colour is that of its mirror reflection in daylight. They and ε are means over polarisations. The film is free-standing and has that mean ε, and the sunlight is AM1.5G. The sphere is far smaller than the wavelength, and a value for a range is a mean over photon energy. The dip is the lowest clear local minimum from 390 to 750 nm, and its place is only rough.", "r²SCAN+rVV10 misplaces the f levels of La, so the transitions from or to them are unreliable.", "The lowest plasmon is taken as the first energy at which ε₁ rises through zero with an ε₂ under 2, or under 5 if that zero is sharp. The strongest peak of energy loss can lie far higher. Over 8 eV ε₁ often grazes zero, so the plasmon can be many eV wide, and another zero could have counted. Its energy hasn't been tested against measurement."], "structure": {"cell": {"a": 9.591}, "sites": [["La", "16c", 0.0713, 0.0713, 0.0713], ["Te", "12a", 0.375, 0, 0.25]], "relaxed_in": "r²SCAN+rVV10", "starting_structure": "a calculated one from the Alexandria database"}, "values": {"unscreened_plasma_energy_of_free_electrons_eV": 1.18, "lowest_plasmon_eV": 12.09, "interband_onset_eV": null, "reflectance_percent": {"450 nm": 20, "550 nm": 44, "633 nm": 68, "650 nm": 68}, "permittivity_at_633_nm": {"ε1": -7.6, "ε2": 6.1}, "dip_in_reflectance": {"wavelength_nm": 400, "reflectance_percent": 18}, "interband_ε2": {"0.5 eV": 71, "0.75 eV": 90, "1 eV": 44, "1.25 eV": 27, "1.5 eV": 18, "2 eV": 5.4, "3 eV": 3.8, "5 eV": 9.6}, "plasmonic_quality_−ε1/ε2_at_633_nm": 1.2, "colour_CIELAB": {"L*": 73, "a*": 16, "b*": 37, "C*": 40}, "sunlight_absorbed_by_an_opaque_piece_percent": 43, "daylight_through_a_10_nm_film_percent": 65, "absorption_of_a_small_sphere_in_water_um2_per_um3": {"400 to 700 nm": 32, "700 to 1350 nm": 5.7}, "mean_interband_ε2_from_800_to_2500_nm": 50}, "ground_state": {"method": "r²SCAN+rVV10", "program": "dft", "energy_above_hull_meV_per_atom": 31, "magnetic_order": "none"}, "notes_on_the_results": {"notes": ["The mean ε₁ first rises through zero at 2.43 eV, but with an ε₂ of 3.5 that is too damped to count as a plasmon. With such a loss a zero counts only if its width is under a fifth of its energy, and this one's width is 0.78 eV. The lowest zero that is sharp, or has little loss, is the plasmon at 12.09 eV.", "Up to 8 eV, the mean ε₂ of the transitions between bands has local peaks of 93 at 0.7 eV and 11 at 4.6 eV. It is already over 1 at 0.3 eV, the lowest energy that is looked at, so no onset is given. A clear window, in which it stays under 1 just above the plasmon, is looked for only where the plasmon lies under 5 eV.", "Between 0.5 and 5 eV, a small sphere of it in water absorbs with its most prominent peak at 2.20 eV, where its cross-section for each volume is 66 μm² per μm³ and ε is −3.0 + 3.5i. The sphere's plasmon needs ε₁ near −3.5 and a small ε₂."]}, "run_times": {"this_property": ["r²SCAN+rVV10 single point with independent-particle optics (14 atoms, 6×6×6 k-mesh, 306 bands, k·p interpolation between the k-points): 1.7 min on 4 vCPUs (AMD EPYC 9R45)."]}}